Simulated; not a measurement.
{"formula": "Sc2VRu5Si2", "space_group": "P4/mbm", "property": "magnetic ground state among collinear orders", "method": {"name": "r²SCAN", "program": "dft", "known_error": "On metals of V to Ni other than oxides and halides in our tests, it told rightly whether a magnet has a net moment or is an antiferromagnet in 82 of 96, made strong magnets' net moments 14% too large on average, and gave moments to 13 of 22 that have no magnetic order. Its competing phases and elements may have used any of our builds. Put on one zero, their energies agreed within 0.13 meV per atom in nine of ten, but about one magnetic run in fifty ended in another state."}, "structure": {"cell": {"a": 9.691, "c": 3.128}, "sites": [["Sc", "4g", 0.1717, 0.6717, 0], ["V", "2a", 0, 0, 0], ["Ru", "2c", 0, 0.5, 0.5], ["Ru", "8j", 0.0677, 0.2017, 0.5], ["Si", "4g", 0.3706, 0.8706, 0]], "relaxed_in": "r²SCAN", "starting_structure": "a calculated one from the Alexandria database"}, "values": {"magnetic_order": "none", "kind_of_order_is_decided_in_this_method": true, "net_moment_μB_per_formula_unit": 0.0}, "ground_state": {"method": "r²SCAN", "program": "dft", "energy_above_hull_meV_per_atom": 0}, "notes_on_the_results": {"notes": ["No lower state came from starting with parallel spins."]}}